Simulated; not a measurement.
{"formula": "BaMn2F6", "space_group": "P-31m", "property": "surface energy and band edges", "of": {"face": "(1 0 -1 0)", "termination": "half a plane of BaF2, with Mn at 1.62 Å beneath it as cut"}, "method": {"name": "r²SCAN+U (U = 1.7 eV on Mn) on a slab, with HSE06 for the band edges that are marked so", "program": "dft", "known_error": "Magnets with a gap are untested, and on ten faces of other crystals ionisation energies were on average 0.8 eV too low in r²SCAN and 0.4 eV off in HSE06, and up to 1.7 and 1.1 too low. No slab in those tests had a U."}, "notes": ["The slab was started in the crystal's magnetic order, and no other was tried at the face.", "The band edges are the crystal's own, and leave out the face's states in the gap.", "The moments are sizes, for each element's outermost atoms, however deep those lie. Each is within a sphere whose radius is about 0.4 of its atom's shortest bond, so a change in that bond at the face changes the value by that alone.", "The cut leaves half of one plane on each side, and a face that ends in a whole plane can have very different values.", "The cut breaks 6.4 Ba–F (2.62 Å) and 6.4 Mn–F (2.12 Å) bonds per nm², for the two new faces together.", "With a U, the d or f electrons at a face may have several states, and no other was sought.", "The slab is bare and stoichiometric. A learned potential (PET-OMat) chose its cut and starting positions, from which r²SCAN+U relaxed it, with its middle held. A reconstruction may have been missed.", "The remaining notes are on the crystal's structure and ground state.", "In our tests on five chlorides and bromides, the gap in r²SCAN with a U was up to 1.5 eV too narrow. We have tested no fluoride, whose gap may be several eV too narrow.", "r²SCAN+U can choose the wrong magnetic order, or give one to a crystal that really has none."], "caution": "The crystal's structure or ground state is in some doubt; see the notes after the results.", "structure": {"cell": {"a": 5.602, "c": 5.535}, "sites": [["Ba", "1a", 0, 0, 0], ["Mn", "2d", "1/3", "2/3", 0.5], ["F", "6k", 0.3701, 0, 0.2901]], "relaxed_in": "r²SCAN+U (U = 1.7 eV on Mn)", "starting_structure": "a calculated one from the Alexandria database", "slab": {"atoms": 90, "thickness_A": 24.3, "surface_cell": {"a": 5.6, "b": 11.07, "gamma": 90.0}}}, "values": {"surface_energy_J_per_m2": 0.59, "ionisation_energy_eV": 5.56, "electron_affinity_eV": 2.14, "ionisation_energy_hse06_eV": 6.32, "electron_affinity_hse06_eV": 1.72, "gap_at_face_eV": 3.25, "filled_surface_states_above_valence_top_eV": 0.17, "tensile_surface_stress_averaged_over_directions_N_per_m": 0.0, "outer_atoms_move_out_from_slab_middle_A": {"F": -0.09, "Ba": -0.73}, "moment_within_spheres_of_topmost_atoms_μB": {"Mn": 4.09}, "their_moment_within_spheres_in_the_crystal_μB": {"Mn": 4.27}}, "ground_state": {"method": "r²SCAN+U", "program": "dft", "energy_above_hull_meV_per_atom": 26, "magnetic_order": "ferromagnetic", "kind_of_order_is_decided_in_this_method": false}, "notes_on_the_results": {"notes": ["Another cut of this face gives 0.63 J/m².", "The remaining notes are on the crystal's structure and ground state.", "The magnetic order is undecided, since the lowest states are too close to rank with confidence.", "The gap depends on the order: in r²SCAN+U and on the same k-points, another state, with opposed spins and no net moment, has a gap that is 0.25 eV wider."]}, "run_times": {"this_property": ["The learned potential PET-OMat, first guess at the structure, which DFT may not use (9 atoms): 11 s on 4 vCPUs (AMD EPYC).", "The learned potential PET-OMat, screening and relaxations of candidate slabs, 3 runs (at most 96 atoms): from 61 s (1 face) to 4.6 min (12 faces) on 16 vCPUs (AMD EPYC), summing to 7.0 min.", "r²SCAN+U relaxation in a fixed cell, 8 runs (spin-polarised, cell with vacuum): from 18 s (27 atoms, 9 k-points, 4 steps) to 2.2 min (90 atoms, 6 k-points, 8 steps) on 16 vCPUs, summing to 8.7 min.", "r²SCAN+U single point, 7 runs (spin-polarised): from 15 s (9 atoms, 108 k-points) to 3.4 min (36 atoms, 12 k-points, cell with vacuum) on 4 vCPUs, summing to 6.6 min.", "r²SCAN+U single point, 9 runs (spin-polarised, cell with vacuum): from 11 s (27 atoms, 6 k-points) to 85 s (90 atoms, 8 k-points) on 16 vCPUs (AMD EPYC), summing to 5.7 min.", "r²SCAN+U single point with band energies, 4 runs (spin-polarised, cell with vacuum): from 97 s (54 atoms, 12 k-points, bands at 18 k-points) to 4.3 min (90 atoms, 8 k-points, bands at 22 k-points) on 16 vCPUs (AMD EPYC), summing to 10 min.", "r²SCAN+U single point with band energies (9 atoms, 4×4×4 k-mesh, bands at 1 k-point, spin-polarised): 8 s on 4 vCPUs (Intel Xeon).", "HSE06 single point with band energies (9 atoms, 4×4×4 k-mesh, bands at 1 k-point, spin-polarised): 31 s on 16 vCPUs (AMD EPYC).", "HSE06 single point, 4 runs (spin-polarised, cell with vacuum): from 83 s (27 atoms, 9 k-points) to 4.4 min (54 atoms, 6 k-points) on 16 vCPUs (AMD EPYC), summing to 9.6 min.", "Together these used 12 vCPU-hours.", "These runs were for 4 cuts of its faces together."]}}